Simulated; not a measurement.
{"formula": "AuS2Br", "space_group": "C222_1", "property": "one free layer's structure and bands, and the energy to peel it off the crystal", "method": {"name": "r²SCAN+rVV10, with HSE06 for the gap that is marked so", "program": "dft", "known_error": "In our tests its exfoliation energies lay within the wide scatter of measurements for three crystals and 35% under the one measurement for a fourth, the gaps of 11 monolayers were on average a fifth narrower than tunnelling spectra give on a substrate (which itself narrows them), and the ionisation energies of three dichalcogenides were within 0.15 eV of the usual values on a substrate, so that with the narrow gaps their affinities came out 0.4 to 0.6 eV too large, while wide-gap BN's ionisation energy was 1.5 eV too small. Those tests were all without HSE06."}, "notes": ["X lies along the layer's a, and Y along its b.", "The layer's other figures leave out spin–orbit coupling.", "The shortest contact between the crystal's layers is S–Br.", "The layer was relaxed with about 14 Å of vacuum between its images, keeping its symmetry, and wasn't tested for distortions or unstable vibrations. Its cell is converged to about 0.3% by its stress, with any steps made between relaxations in fixed cells.", "The space group and the ground state are the bulk crystal's, as are the sizes of the errors in the later notes, though their warnings about the method hold for the layer too."], "caution": "Some of these results are doubtful; see the notes after them.", "values": {"exfoliation_energy_meV_per_Å2": 14.3, "exfoliation_energy_meV_per_atom": 63, "exfoliation_energy_from_a_better_stacking_meV_per_Å2": 16.4, "layer_band_gap_eV": 1.29, "layer_gap_is_direct": null, "layer_least_direct_gap_eV": 1.34, "layer_least_direct_gap_at": "Γ", "layer_band_gap_hse06_eV": 1.67, "layer_band_gap_with_spin_orbit_eV": 1.28, "layer_ionisation_energy_eV": 6.26, "layer_electron_affinity_eV": 4.96, "layer_magnetic_order": "none", "layer_thickness_between_outermost_nuclei_Å": 3.08, "layer_strain_when_freed_percent": {"least": -1.1, "greatest": 0.0}, "layer_spacing_in_the_crystal_Å": 5.87, "shortest_contact_between_layers_Å": 3.64}, "structure": {"free_layer": {"layer_group_in_its_standard_setting": "p2_122", "cell": {"a": 4.135, "b": 8.436, "gamma": 90.0}, "columns": ["element", "x", "y", "height_Å"], "atoms": [["Au", 0.25, 0.2165, 0.0], ["Au", 0.75, 0.7835, 0.0], ["S", 0.0525, 0.6119, -1.373], ["S", 0.9475, 0.3881, -1.373], ["S", 0.4475, 0.6119, 1.373], ["S", 0.5525, 0.3881, 1.373], ["Br", 0.0, 0.0, -1.541], ["Br", 0.5, 0.0, 1.541]], "relaxed_in": "r²SCAN+rVV10"}, "bulk_crystal": {"cell": {"a": 8.433, "b": 11.731, "c": 4.182}, "sites": [["Au", "4a", 0.2175, 0, 0], ["S", "8c", 0.1118, 0.3836, 0.803], ["Br", "4b", 0, 0.1295, 0.25]], "relaxed_in": "r²SCAN+rVV10", "starting_structure": "a calculated one from the Alexandria database"}}, "ground_state": {"method": "r²SCAN+rVV10", "program": "dft", "energy_above_hull_meV_per_atom": 23, "magnetic_order": "none"}, "notes_on_the_results": {"notes": ["By an estimate from runs of rigid layers, the crystal would gain 2.1 meV/Å² by sliding its layers to another stacking.", "The layer's gap comes out indirect, with its valence top at Y and its conduction bottom at Γ, but by under 0.1 eV, too little for the method to settle.", "In HSE06, by the DFT code, at the same positions and without spin–orbit coupling, the layer's gap is 1.67 eV, direct or nearly so. The crystal's gap in HSE06 is 1.47 eV.", "In the DFT code's r²SCAN+rVV10, the layer's gap is 1.28 eV with spin–orbit coupling and 1.29 eV without.", "The remaining notes are on the crystal's structure and ground state.", "In our tests on compounds of Rh, Ir, Pd, Pt or Au with oxygen or a halogen, so narrow a gap in r²SCAN+rVV10 was typically 45 to 65% narrower than HSE06's, which may itself be too wide."]}, "run_times": {"this_property": ["r²SCAN+rVV10 single point, 9 runs (8 atoms): from 15 s (18 k-points, cell with vacuum) to 23 s (90 k-points) on 4 vCPUs (Intel Xeon), summing to 2.6 min.", "r²SCAN+rVV10 relaxation in a fixed cell, 4 runs (8 atoms, 18 k-points, cell with vacuum): from 25 s to 27 s (both of those: 5 steps) on 4 vCPUs (Intel Xeon), summing to 1.8 min.", "r²SCAN+rVV10 single point with band energies, 2 runs (8 atoms, bands at 43 k-points, cell with vacuum): 8 s (18 k-points) and 8 s (16 k-points) on 16 vCPUs (AMD EPYC).", "r²SCAN+rVV10 single point with band energies, 2 runs (8 atoms, bands at 19 k-points, cell with vacuum): 29 s (18 k-points) and 30 s (16 k-points) on 4 vCPUs (Intel Xeon).", "HSE06 single point with band energies (8 atoms, 30 k-points, bands at 3 k-points): 28 s on 32 vCPUs (Intel Xeon).", "HSE06 single point with band energies (8 atoms, 105 k-points, bands at 3 k-points): 44 s on 16 vCPUs (Intel Xeon).", "r²SCAN+rVV10+SOC single point with band energies (8 atoms, 12 k-points, bands at 13 k-points, cell with vacuum): 10 s on 16 vCPUs (AMD EPYC).", "Together these used 55 vCPU-minutes."]}}